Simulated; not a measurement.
{"reaction": "[Ge(C₂H₄NO₂)₂(OH)₂] + H₂O ⇌ [Ge(C₂H₄NO₂)₂(OH)₃]⁻ + H⁺", "what": "Loss of a proton from Ge(IV) with 2 × glycinate, at a net charge of 0", "ligand": {"name": "glycinate", "as_a_neutral_molecule": "C₂H₅NO₂", "SMILES_without_its_movable_protons,_and_with_its_donors_numbered": "[NH2:1]CC([O-:2])=[O:3]"}, "about": "An equilibrium in water at 25 °C and infinite dilution, of the sort that decides what wet etches, cleans and polishes dissolve and keep in solution. A complex here has one central atom, and is given in its lowest form found, with whatever number of bound waters that has. Ions and ligands are crossed to fill series, so many of these species would really precipitate, polymerise or react further, or form too slowly to be seen, and none of that is considered.", "series": ["Loss of a proton from M(IV) with 2 × glycinate, at a net charge of 0", "Loss of a proton from Ge(IV) with 2 × L, at a net charge of 0", "Loss of a proton from Ge(IV) with n × glycinate, at a net charge of 0", "Loss of a proton from Ge(IV) with 2 × glycinate, at a net charge of q"], "method": {"solvent": "There are two models of the water, both inside a continuum. The fuller one gives each solute 12 explicit outer waters, beyond any that are bound to its centre. The other has no outer waters. The continuum has no hydrogen bonds, and hydrates small or highly charged ions too weakly, so without outer waters a reaction that neutralises charge is often too favourable by many powers of ten.", "structures": "The learned potential OrbMol-v2, with a cheap continuum and corrections from DFT, searched the number of bound waters, the donors, the protons' places, the shape and the conformation. The lowest forms were then relaxed in B3LYP-D4 by PySCF, in C-PCM water with SMD's radii, with def2-SVP on H to F, def2-TZVP on heavier atoms (less the main groups' f functions), and diffuse functions on N, chalcogens and halogens. They were ranked by their free energy in ωB97M-V, the main method, less 8 kJ/mol for each bound water, which is our estimate of its gain from outer waters. The lowest was given outer waters, as were any close second and any likely form with one or two more bound waters, which may last only among outer ones. The lowest of those was then taken, by that method and the potential's vibrations, or by DFT's own where those were in doubt. It's used in every method. The model with no outer waters uses the form from which that cluster was begun, which needn't be its own lowest. Except under its clusters, a species is described below as it is with no outer waters.", "outer_waters": "The learned potential searched about 250 arrangements of the outer waters on that form, and B3LYP-D4 relaxed the whole of the likeliest cluster in which the solute keeps its protons and ligands. Its vibrations are from one-sided differences of DFT's forces, less the potential's estimate of their anharmonic error. A solute X has the chemical potential of X(H₂O)₁₂, less that of (H₂O)₁₂ at a twelfth of the liquid's concentration. One minimum so stands for the liquid's many arrangements. Bound waters may come off as it relaxes, which leaves more than 12 outer ones, and those further ones are subtracted at water's own chemical potential. The solute's conformation isn't searched again among the waters, so it may keep an inner hydrogen bond that they would really open. A free ligand, or an ion with only water's ligands, usually has the mean of two or three independent searches. Any CCSD(T) value with outer waters is ωB97M-V's, plus what CCSD(T) changes in the reaction without them, in which each proton is for this counted as H₃O⁺ less H₂O. There is none if a species has another form among the waters.", "free_energies": "All methods share the terms for nuclear motion: a rigid rotor with B3LYP-D4's unscaled harmonic vibrations, from differences of its forces, with Grimme's free-rotor entropy for modes under about 100 cm⁻¹. Small imaginary wavenumbers, which waters' nearly free turns often give, count as real. The terms include the spin's multiplicity and the symmetry number, which for a complex and its clusters is that of its donors on the nearest ideal polyhedron, halved if it's chiral and its ligand isn't. A linear complex has the whole molecule's, if that is larger. Other forms, conformers and orbital degeneracy aren't counted. Solutes are at 1 mol/L, and water is the pure liquid.", "energies": "Final energies are single points by PySCF, in the def2-TZVPD basis with density fitting, in SMD's continuum of water at 25 °C, with SMD18's radii for Br and I and at least 2 Å for each metal. Elements past Kr have def2's scalar-relativistic core potentials, and there is no other relativity, no spin–orbit coupling and no counterpoise correction. The second continuum is C-PCM, with 1.2 times the van der Waals radii (1.32 Å for H, and at least 2.4 Å for metals) and no surface tensions. The values in a vacuum are on the same structures. There most ions with two or more negative charges don't bind their last electrons, which only the basis holds in. CCSD(T) is a composite estimate of its basis limit in a vacuum, with ωB97M-V's solvation energy added: Hartree–Fock in quadruple zeta, MP2's correlation extrapolated from triple and quadruple zeta (both by PySCF), and Psi4's DLPNO-CCSD(T) less its local MP2 in triple zeta, with its normal cut-offs, but for a tight one on pairs and looser ones on triples. The bases are jun-cc-pV(n+d)Z for H, B to F and Al to Cl, cc-pwCVnZ for the d block, and aug-cc-pwCVnZ less its highest diffuse shell for the heavier p block, with core potentials from Cu on. The d block's outer cores and the heavier p block's d shells are correlated, and other cores are frozen. On 14 small reactions of ours, the local approximation was 0.014 eV (0.6% of their mean size) from canonical CCSD(T) on average, and at most 0.04 eV (3%), and bound every complex a little too weakly.", "water": "With outer waters, a water molecule's chemical potential is the step from (H₂O)₁₂ to (H₂O)₁₃, by the means of about 16 searches of each. Without them, it's that of one molecule in the continuum, at 55.34 mol/L.", "protons": "With outer waters, the proton's chemical potential is calculated, as the step from (H₂O)₁₂ to H⁺(H₂O)₁₂. Without them it isn't calculated: its hydration free energy is −1112.5 kJ/mol, which Tissandier and colleagues derived from measurements (as given by Kelly, Cramer and Truhlar, J. Phys. Chem. B 111, 408).", "properties": "Charges, spins and Wiberg's bond orders are of ωB97M-V's orbitals in SMD, in intrinsic atomic orbitals that are built on the free atoms' Hartree–Fock orbitals. The frontier levels are that calculation's too, where the lowest empty one is often a diffuse state, and the dipole is about the centre of mass.", "tests": "Of 464 species that were searched again with twice the starts, 13 came out over 14 kJ/mol lower with outer waters, which is 2.5 powers of ten in a constant, and 13 as much higher. The largest fall was 25 kJ/mol. Of 925 searches of outer waters on ions that had several, 1 ended over 25 kJ/mol above their middle one, or the lower of two. Such a stray is left out, but wouldn't be noticed in a complex with a ligand, which nearly always has only one. In 189 reactions with no outer waters, ωB97M-V/def2-QZVPPD was 2.9 kJ/mol from the main method on average (4.2% of their free energies' mean size). In 189 reactions with no outer waters, ωB97M-V by Psi4 was 0.9 kJ/mol from the main method on average (1.3% of their free energies' mean size).", "runs": "The runs below include those on rival forms, whose warnings needn't apply to the forms that are used."}, "results": [{"model": "with 12 outer waters", "equation": "[Ge(C₂H₄NO₂)₂(OH)₂] + H₂O ⇌ [Ge(C₂H₄NO₂)₂(OH)₃]⁻ + H⁺", "known_error": "Against 183 pKa values of complexes and oxoacids that were measured, or follow from measured constants, ωB97M-V's values with 12 outer waters were 1.6 powers of ten off on average (26% of their mean size), with a mean error of −0.3. The other methods' average misses were: PBE0-D3(BJ) 2.2, r²SCAN-D4 2.6, CCSD(T) 2.1 (on 81). Between like-charged cases that differ only in the ion or the ligand, the 1548 changes were off by 55% of their measured mean size, and 90% of the 1221 of a power of ten or more had the right sign. Within one oxidation state, the 563 changes were off by 80% of their measured mean size, and 85% of the 362 of a power of ten or more had the right sign. The check of ωB97M-V, whose marks were 2 powers of ten, 50% and 85%, was missed. For the 50 with this case's charges, the mean error was −1.0, with a standard deviation of 2.2. For the 2 with this ion, the mean error was −1.4. Too few have this ligand to give an error for those.", "scatter": "Independent searches of one solute's outer waters scatter by about 6 kJ/mol, which here is a standard deviation of about 1.4 in the value.", "pKa": {"ωB97M-V": 10.4, "PBE0-D3(BJ)": 10.2, "r²SCAN-D4": 9.8, "CCSD(T)": 11.6}, "agreement": "The 4 methods agree in sign, and span 1.8, or 17% of ωB97M-V's value. They share the structures and the model of the water, whose errors aren't in that spread."}, {"model": "with no outer waters", "equation": "[Ge(C₂H₄NO₂)₂(OH)₂] + H₂O ⇌ [Ge(C₂H₄NO₂)₂(OH)₃]⁻ + H⁺", "known_error": "Against 184 pKa values of complexes and oxoacids that were measured, or follow from measured constants, ωB97M-V's values with no outer waters were 3.7 powers of ten off on average (61% of their mean size), with a mean error of −1.6. The other methods' average misses were: PBE0-D3(BJ) 3.7, r²SCAN-D4 3.6, LC-ωPBE-D3(BJ) 3.8, CCSD(T) 4.3 (on 98). Between like-charged cases that differ only in the ion or the ligand, the 1583 changes were off by 91% of their measured mean size, and 87% of the 1256 of a power of ten or more had the right sign. Within one oxidation state, the 564 changes were off by 118% of their measured mean size, and 85% of the 363 of a power of ten or more had the right sign. The check of ωB97M-V, whose marks were 2 powers of ten, 50% and 85%, was missed. For the 51 with this case's charges, the mean error was −1.4, with a standard deviation of 3.9. For the 2 with this ion, the mean error was +3.6. Too few have this ligand to give an error for those.", "pKa": {"ωB97M-V": 11.7, "PBE0-D3(BJ)": 14.5, "r²SCAN-D4": 12.8, "LC-ωPBE-D3(BJ)": 15.3, "CCSD(T)": 14.6}, "agreement": "The 5 methods agree in sign, and span 3.6, or 31% of ωB97M-V's value. They share the structures and the model of the water, whose errors aren't in that spread.", "in_another_continuum": {"ωB97M-V in C-PCM": 12.9}}], "free_energy's_parts_kJ_per_mol": {"ωB97M-V energy in a vacuum": 1334.4, "ωB97M-V SMD solvation": -134.9, "the protons' cited hydration": -1112.5, "B3LYP-D4 nuclear motion, with spin and symmetry": -20.4, "total with no outer waters": 66.6, "ωB97M-V change to the model with outer waters": -7.3, "total with 12 outer waters": 59.2}, "species": [{"species": "[Ge(C₂H₄NO₂)₂(OH)₂]", "spin": "singlet", "coordination_number": 6, "shape": "octahedral", "opposite_each_other": ["OH and carboxyl O of C₂H₄NO₂", "OH and carboxyl O of C₂H₄NO₂", "amine N of C₂H₄NO₂ and amine N of C₂H₄NO₂"], "bonds_to_the_centre": [{"donor": "carboxyl O of C₂H₄NO₂", "B3LYP-D4_lengths_Å": [1.969, 1.983], "ωB97M-V_bond_orders": [0.45, 0.44]}, {"donor": "amine N of C₂H₄NO₂", "B3LYP-D4_lengths_Å": [2.037, 2.037], "ωB97M-V_bond_orders": [0.46, 0.47]}, {"donor": "OH", "B3LYP-D4_lengths_Å": [1.829, 1.833], "ωB97M-V_bond_orders": [0.67, 0.67]}], "ωB97M-V_charges_e": {"Ge": 1.64, "C₂H₄NO₂, on average": -0.31, "OH, on average": -0.51}, "most_positive_proton": {"on": "O", "ωB97M-V_charge_e": 0.399, "B3LYP-D4_bond_length_Å": 0.969}, "ωB97M-V_levels_eV": {"highest filled": -10.419, "lowest empty": 0.74}, "ωB97M-V_dipole_D": 8.98, "ωB97M-V_SMD_solvation_energy_kJ_per_mol": -166.9, "CCSD_T1_diagnostic": 0.0148, "B3LYP-D4_zero_point_energy_kJ_per_mol": 447.8, "symmetry_number": 1.0, "searched": {"relaxations by the learned potential": 264, "constitutions ranked by DFT": 27, "forms that DFT began to relax": 9}, "B3LYP-D4_harmonic_wavenumbers_cm⁻¹": "40 78 84 91 136 167 186 234 241 246 257 262 288 296 299 318 364 470 492 537 543 584 597 604 619 702 704 744 750 897 923 927 933 954 960 1067 1068 1153 1157 1167 1170 1315 1320 1340 1342 1366 1368 1423 1427 1568 1573 1688 1701 3098 3098 3162 3163 3468 3469 3534 3534 3797 3800", "B3LYP-D4_atoms_Å": "Ge 0.000 0.000 0.000; N -1.570 -1.279 0.223; C -1.345 -2.198 1.358; C -0.241 -1.667 2.265; O 0.438 -0.664 1.801; O -0.022 -2.193 3.354; H -1.720 -1.795 -0.649; H -2.409 -0.710 0.375; H -2.262 -2.339 1.945; H -1.022 -3.177 0.979; N 1.887 0.767 0.021; C 2.897 -0.297 -0.151; C 2.254 -1.567 -0.698; O 0.958 -1.586 -0.706; O 2.953 -2.504 -1.079; H 2.034 1.279 0.895; H 1.948 1.455 -0.736; H 3.343 -0.543 0.823; H 3.700 0.023 -0.828; O -0.776 1.452 0.797; O -0.451 0.528 -1.696; H -1.114 2.059 0.121; H -0.144 -0.111 -2.356", "its_clusters_with_outer_waters": [{"hydrogen_bonds_given_to_the_outer_waters": 5, "hydrogen_bonds_taken_from_them": 6, "ωB97M-V_charge_on_them_e": -0.1, "B3LYP-D4_bonds_to_the_centre_Å": {"carboxyl O of C₂H₄NO₂": [1.97, 1.972], "amine N of C₂H₄NO₂": [2.018, 2.023], "OH": [1.841, 1.845]}, "ωB97M-V_chemical_potential_less_that_with_no_outer_waters_kJ_per_mol": -14.0}], "the_first_cluster's_B3LYP-D4_atoms_Å": "Ge 0.000 0.000 0.000; N -1.596 -1.096 0.584; C -1.338 -1.763 1.875; C -0.150 -1.126 2.581; O 0.564 -0.329 1.861; O 0.102 -1.381 3.761; H -1.799 -1.806 -0.138; H -2.414 -0.474 0.692; H -2.220 -1.712 2.527; H -1.095 -2.822 1.705; N 1.898 0.650 -0.219; C 2.839 -0.474 -0.399; C 2.095 -1.794 -0.547; O 0.816 -1.744 -0.415; O 2.707 -2.845 -0.769; H 2.156 1.203 0.628; H 1.929 1.281 -1.027; H 3.499 -0.556 0.476; H 3.467 -0.323 -1.287; O -0.608 1.670 0.496; O -0.527 0.192 -1.754; H -1.487 1.894 0.109; H -0.445 -0.638 -2.285; O -3.112 2.444 -0.422; H -3.112 2.096 -1.352; H -3.254 3.400 -0.484; O -1.360 1.961 3.072; H -1.635 2.884 3.175; H -1.017 1.893 2.141; O 0.948 2.291 -2.862; H 0.373 1.546 -2.576; H 0.839 2.953 -2.149; O -1.608 -3.487 -1.164; H -0.809 -4.021 -0.923; H -2.324 -4.127 -1.289; O -2.806 1.188 -2.777; H -2.554 1.747 -3.527; H -1.951 0.825 -2.422; O -0.538 -2.097 -3.270; H -1.005 -2.655 -2.601; H -1.174 -1.981 -3.992; O 2.724 1.998 2.166; H 2.603 2.961 1.996; H 2.143 1.791 2.932; O -3.646 0.732 1.700; H -2.971 1.066 2.324; H -3.602 1.373 0.958; O 1.035 1.378 4.379; H 0.969 0.404 4.345; H 0.176 1.661 3.986; O 2.367 4.652 1.418; H 1.696 4.459 0.717; H 1.901 5.198 2.069; O 0.580 3.885 -0.518; H -0.141 4.522 -0.639; H 0.155 3.087 -0.106; O 0.717 -4.835 -0.555; H 0.924 -5.571 -1.150; H 1.454 -4.190 -0.675"}, {"species": "[Ge(C₂H₄NO₂)₂(OH)₃]⁻", "spin": "singlet", "coordination_number": 6, "shape": "octahedral", "opposite_each_other": ["OH and amine N of C₂H₄NO₂", "OH and amine N of C₂H₄NO₂", "OH and carboxyl O of C₂H₄NO₂"], "bonds_to_the_centre": [{"donor": "carboxyl O of C₂H₄NO₂", "B3LYP-D4_lengths_Å": [1.989], "ωB97M-V_bond_orders": [0.43]}, {"donor": "amine N of C₂H₄NO₂", "B3LYP-D4_lengths_Å": [2.067, 2.106], "ωB97M-V_bond_orders": [0.45, 0.43]}, {"donor": "OH", "B3LYP-D4_lengths_Å": [1.85, 1.858, 1.865], "ωB97M-V_bond_orders": [0.65, 0.62, 0.62]}], "ωB97M-V_charges_e": {"Ge": 1.63, "C₂H₄NO₂, on average": -0.51, "OH, on average": -0.54}, "most_positive_proton": {"on": "O", "ωB97M-V_charge_e": 0.392, "B3LYP-D4_bond_length_Å": 0.969}, "ωB97M-V_levels_eV": {"highest filled": -9.853, "lowest empty": 0.779}, "ωB97M-V_dipole_D": 14.91, "ωB97M-V_SMD_solvation_energy_kJ_per_mol": -332.6, "CCSD_T1_diagnostic": 0.015, "B3LYP-D4_zero_point_energy_kJ_per_mol": 479.8, "symmetry_number": 0.5, "searched": {"relaxations by the learned potential": 264, "constitutions ranked by DFT": 23, "forms that DFT began to relax": 9}, "B3LYP-D4_harmonic_wavenumbers_cm⁻¹": "30 63 75 131 136 147 161 184 190 209 222 236 238 261 269 282 290 297 307 328 392 474 518 535 551 568 586 594 606 620 729 744 772 880 887 902 907 926 977 985 1076 1079 1158 1176 1198 1206 1314 1334 1359 1362 1381 1412 1428 1453 1548 1558 1616 1685 3065 3090 3152 3158 3277 3459 3526 3527 3802 3803 3804", "B3LYP-D4_atoms_Å": "Ge 0.000 0.000 0.000; N 0.105 -1.765 1.071; C 0.580 -2.845 0.193; C 1.432 -2.260 -0.928; O 1.365 -0.976 -1.069; O 2.121 -2.992 -1.641; H 0.778 -1.643 1.847; H -0.813 -1.979 1.468; H -0.274 -3.358 -0.270; H 1.171 -3.586 0.748; N 1.543 0.762 1.214; C 2.969 0.414 1.045; C 3.350 -0.902 1.736; O 2.515 -1.413 2.535; O 4.491 -1.357 1.473; H 1.433 1.772 1.089; H 1.276 0.575 2.186; H 3.593 1.204 1.493; H 3.213 0.359 -0.022; O -1.195 0.633 1.274; O -1.277 -0.745 -1.136; O 0.271 1.540 -0.988; H -1.402 1.562 1.096; H -2.156 -0.476 -0.831; H -0.275 1.497 -1.787", "its_clusters_with_outer_waters": [{"hydrogen_bonds_given_to_the_outer_waters": 3, "hydrogen_bonds_taken_from_them": 9, "ωB97M-V_charge_on_them_e": -0.54, "B3LYP-D4_bonds_to_the_centre_Å": {"carboxyl O of C₂H₄NO₂": [1.974], "amine N of C₂H₄NO₂": [2.051, 2.088], "OH": [1.86, 1.868, 1.875]}, "ωB97M-V_chemical_potential_less_that_with_no_outer_waters_kJ_per_mol": -19.3}], "the_first_cluster's_B3LYP-D4_atoms_Å": "Ge 0.000 0.000 0.000; N -0.313 -1.429 1.438; C 0.301 -2.715 1.066; C 1.145 -2.570 -0.186; O 1.177 -1.405 -0.732; O 1.769 -3.543 -0.635; H 0.028 -1.136 2.365; H -1.335 -1.557 1.539; H -0.472 -3.470 0.867; H 0.944 -3.091 1.872; N 1.634 0.784 1.037; C 3.016 0.420 0.661; C 3.498 -0.857 1.349; O 2.931 -1.195 2.427; O 4.456 -1.471 0.817; H 1.519 1.793 0.919; H 1.522 0.623 2.042; H 3.700 1.225 0.974; H 3.092 0.318 -0.426; O -1.095 1.152 0.996; O -1.373 -0.723 -1.040; O 0.533 1.204 -1.314; H -1.013 2.062 0.662; H -2.167 -0.175 -0.946; H 0.043 1.021 -2.130; O 3.352 -3.684 3.389; H 3.226 -2.762 3.040; H 2.686 -3.779 4.086; O 7.601 -2.009 -2.310; H 7.972 -1.332 -2.896; H 6.668 -1.716 -2.148; O 5.028 -1.227 -1.840; H 4.822 -1.270 -0.873; H 4.397 -1.860 -2.255; O -3.728 0.535 1.250; H -2.781 0.797 1.117; H -4.170 0.752 0.416; O -0.394 1.651 3.566; H -1.171 1.863 4.104; H -0.746 1.412 2.670; O -3.170 -2.158 1.651; H -3.067 -2.581 0.770; H -3.471 -1.240 1.462; O 2.761 -5.407 1.262; H 2.380 -4.811 0.586; H 2.964 -4.811 2.019; O -2.462 -3.179 -0.872; H -3.141 -3.213 -1.562; H -2.012 -2.300 -0.995; O 0.845 3.925 2.317; H 0.424 3.182 2.796; H 0.527 3.842 1.392; O 0.119 3.726 -0.396; H 0.278 2.855 -0.843; H -0.700 4.072 -0.779; O 0.800 -0.817 4.185; H 0.445 0.092 4.068; H 1.624 -0.851 3.654; O 3.237 -3.077 -2.914; H 2.641 -2.668 -3.560; H 2.671 -3.243 -2.121"}], "run_times": ["a search by a learned potential (OrbMol-v2, with a cheap continuum), with single points and forces by B3LYP-D4 in C-PCM water in PySCF, 2 runs (28 to 29 atoms): 781 to 831 s each on 16 vCPUs (AMD EPYC).", "relaxation of the likeliest forms by B3LYP-D4 in C-PCM water, in PySCF (26 atoms): 805 s on 8 vCPUs (AMD EPYC).", "a search by a learned potential (OrbMol-v2, with a cheap continuum), with single points by B3LYP-D4 in C-PCM water in PySCF (3 atoms): 18 s on 8 vCPUs (AMD EPYC).", "relaxation of the likeliest forms by B3LYP-D4 in C-PCM water, in PySCF (3 atoms): 17 s on 4 vCPUs (AMD EPYC).", "vibrations by B3LYP-D4 in C-PCM water, in PySCF (3 atoms): 5 s on 4 vCPUs (AMD EPYC).", "def2-TZVPD single points in PySCF, in four functionals in SMD water, and in ωB97M-V also in C-PCM and a vacuum, 4 runs (3 to 23 atoms): 11 to 1,254 s each on 4 vCPUs (AMD EPYC).", "def2-TZVPD single points in PySCF, in four functionals in SMD water, and in ωB97M-V also in C-PCM and a vacuum, 4 runs (25 to 26 atoms): 532 to 709 s each on 8 vCPUs (AMD EPYC, Intel Xeon).", "vibrations by B3LYP-D4 in C-PCM water, in PySCF, 2 runs (23 to 25 atoms): 668 to 798 s each on 16 vCPUs (AMD EPYC).", "a search of outer waters by a learned potential (OrbMol-v2, with a cheap continuum), 2 runs (59 to 61 atoms): 1,106 to 1,715 s each on 32 vCPUs (AMD EPYC).", "relaxation with outer waters by B3LYP-D4 in C-PCM water, in PySCF (59 atoms): 1,493 s on 16 vCPUs (AMD EPYC).", "vibrations with outer waters by B3LYP-D4 in C-PCM water, in PySCF, 6 runs (59 to 61 atoms): 1,874 to 6,046 s each on 32 vCPUs (AMD EPYC, Intel Xeon).", "def2-TZVPD single points in PySCF, in three functionals in SMD water, 2 runs (59 to 61 atoms): 964 to 999 s each on 32 vCPUs (AMD EPYC).", "relaxation of the likeliest forms by B3LYP-D4 in C-PCM water, in PySCF (28 atoms): 550 s on 16 vCPUs (AMD EPYC).", "relaxation with outer waters by B3LYP-D4 in C-PCM water, in PySCF (61 atoms): 928 s on 32 vCPUs (AMD EPYC)."]}